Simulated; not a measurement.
{"formula": "Mg2CdZnS4", "space_group": "I-42m", "property": "Seebeck coefficient against doping and temperature", "of": {"carriers": "electrons"}, "method": {"name": "Boltzmann equation at a constant relaxation time, on r²SCAN's bands with spin–orbit coupling", "program": "The DFT code and BoltzTraP2 26.3.1"}, "notes": ["BoltzTraP2 interpolated the bands from 137 k-points that symmetry leaves distinct, and misses further points near the edges by about 1 meV.", "Each mass is that of one parabolic band with as many electrons and the same conductivity or Seebeck coefficient.", "The values without an axis are for grains of all orientations side by side.", "While one sign of carrier conducts, the coefficient depends on how the relaxation time changes with energy, and not on its length. The second set of values has scattering in proportion to the density of states, which in doped crystals missed measurements by more, nearly always falling short, and sometimes had the wrong sign.", "The highest power factor is sought among the dopings of 10¹⁷ to 10²¹ per cm³ that give the coefficient the carriers' own sign, and leave the Fermi level within 0.5 eV of the gap.", "Doping only moves the Fermi level in the static crystal's bands, which is crude at 10²¹ per cm³. Phonon drag and polarons are left out, and whether the crystal can be so doped or so heated isn't calculated.", "The remaining notes are on the crystal's structure and ground state.", "The gap in r²SCAN is typically 20 to 30% too narrow, by our tests."], "caution": "Some of these results are doubtful; see the notes after them.", "structure": {"cell": {"a": 5.669, "c": 11.184}, "sites": [["Mg", "4d", 0, 0.5, 0.25], ["Cd", "2a", 0, 0, 0], ["Zn", "2b", 0, 0, 0.5], ["S", "8i", 0.2348, 0.2348, 0.3748]], "relaxed_in": "r²SCAN", "starting_structure": "a calculated one from the Alexandria database"}, "values": {"net_doping_per_cm3": [1e+18, 1e+19, 1e+20, 1e+21], "seebeck_coefficient_microvolt_per_K": {"300 K": [-310, -133, -36, null], "600 K": [-400, -211, -70, null], "900 K": [-455, -262, -101, null]}, "seebeck_coefficient_with_scattering_by_density_of_states_microvolt_per_K": {"300 K": [-260, -95, -17, null], "600 K": [-348, -162, -36, null], "900 K": [-400, -208, -56, null]}, "seebeck_coefficient_by_axis_microvolt_per_K": {"a": {"300 K": [-310, -133, -35, null], "600 K": [-400, -210, -70, null], "900 K": [-455, -262, -101, null]}, "c": {"300 K": [-310, -133, -36, null], "600 K": [-401, -211, -70, null], "900 K": [-456, -262, -102, null]}}, "conductivity_over_relaxation_time_1e18_per_ohm_m_s": {"300 K": [0.11, 1.1, 9.5, null], "600 K": [0.11, 1.1, 9.3, null], "900 K": [0.1, 1.0, 9.1, null]}, "conductivity_over_relaxation_time_by_axis_1e18_per_ohm_m_s": {"a": {"300 K": [0.12, 1.2, 9.8, null], "600 K": [0.11, 1.1, 9.6, null], "900 K": [0.11, 1.0, 9.3, null]}, "c": {"300 K": [0.11, 1.0, 9.0, null], "600 K": [0.1, 1.0, 8.8, null], "900 K": [0.097, 0.96, 8.6, null]}}, "fermi_level_above_the_conduction_band_bottom_eV": {"300 K": [-0.02, 0.06, 0.3, null], "600 K": [-0.11, 0.03, 0.29, null], "900 K": [-0.22, -0.02, 0.27, null]}, "conductivity_mass_in_electron_masses": {"300 K": [0.25, 0.25, 0.3, null], "600 K": [0.26, 0.26, 0.3, null], "900 K": [0.27, 0.28, 0.31, null]}, "seebeck_mass_in_electron_masses": {"300 K": [0.24, 0.24, 0.26, null], "600 K": [0.24, 0.24, 0.26, null], "900 K": [0.25, 0.25, 0.26, null]}, "highest_power_factor_over_relaxation_time_1e10_W_per_m_K2_s": {"300 K": 2.0, "600 K": 5.4, "900 K": 9.7}, "doping_at_that_power_factor_per_cm3": {"300 K": 1e+19, "600 K": 3e+19, "900 K": 5e+19}, "seebeck_coefficient_at_that_power_factor_microvolt_per_K": {"300 K": -136, "600 K": -134, "900 K": -137}, "gap_of_these_bands_eV": 2.89}, "ground_state": {"method": "r²SCAN", "program": "dft", "energy_above_hull_meV_per_atom": 22, "magnetic_order": "none"}, "notes_on_the_results": {"notes": ["The bands have a gap of 2.89 eV, against a gap of 2.91 eV without spin–orbit coupling.", "Within 0.3 eV of their bottom, the conduction bands have minima at Γ (one valley).", "A null Seebeck coefficient at one doping is where the Fermi level would lie over 0.5 eV beyond the gap, which wasn't calculated."], "on_the_method": {"known_error": "In our only tests with gaps over 1 eV in r²SCAN, on three oxides and TiCoSb, whose gaps reach 2.2 eV, it fell short of all 14 measured coefficients, typically by a third."}}, "run_times": {"this_property": ["r²SCAN+SOC single point with band energies, 3 runs (8 atoms, 75 k-points): from 10 s (bands at 27 k-points) to 18 s (bands at 80 k-points) on 16 vCPUs (AMD EPYC), summing to 40 s.", "BoltzTraP2, band interpolation and Boltzmann transport (8 atoms, 16 bands, 137 irreducible k-points): 5 s on 4 vCPUs (AMD EPYC).", "BoltzTraP2, band interpolation and search for valleys (8 atoms, 16 bands, 137 irreducible k-points): 2 s on 4 vCPUs (AMD EPYC).", "Together these used 11 vCPU-minutes."]}}